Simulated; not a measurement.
{"formula": "Nb3TeI7", "space_group": "P3m1", "property": "Seebeck coefficient against doping and temperature", "of": {"carriers": "electrons"}, "method": {"name": "Boltzmann equation at a constant relaxation time, on HSE06's bands with spin–orbit coupling, as our own script fitted them to its levels and r²SCAN's", "program": "The DFT code and BoltzTraP2 26.3.1", "known_error": "In our tests on 16 doped crystals with gaps under 1 eV in r²SCAN, it missed 66 measured coefficients by 20 μV/K in the median, and nine in ten by under 70."}, "notes": ["BoltzTraP2 interpolated the bands from 43 k-points that symmetry leaves distinct, and misses further points near the edges by about 1 meV.", "Each mass is that of one parabolic band with as many electrons and the same conductivity or Seebeck coefficient. Those are of the electrons alone, and count the undoped crystal's own among them.", "The values without an axis are for grains of all orientations side by side.", "While one sign of carrier conducts, the coefficient depends on how the relaxation time changes with energy, and not on its length. The second set of values has scattering in proportion to the density of states, which in doped crystals missed measurements by more, nearly always falling short, and sometimes had the wrong sign.", "The highest power factor is sought among the dopings of 10¹⁷ to 10²¹ per cm³ that give the coefficient the carriers' own sign, and leave the Fermi level within 0.5 eV of the gap.", "Doping only moves the Fermi level in the static crystal's bands, which is crude at 10²¹ per cm³. Phonon drag and polarons are left out, and whether the crystal can be so doped or so heated isn't calculated."], "caution": "Some of these results are doubtful; see the notes after them.", "structure": {"cell": {"a": 7.67, "c": 6.949}, "sites": [["Nb", "3d", 0.132, 0.868, 0], ["Te", "1a", 0, 0, 0.2971], ["I", "1b", "1/3", "2/3", 0.7865], ["I", "3d", 0.5012, 0.4988, 0.2229], ["I", "3d", 0.8309, 0.1691, 0.7363]], "relaxed_in": "r²SCAN+rVV10", "starting_structure": "a calculated one from the Materials Project"}, "values": {"net_doping_per_cm3": [1e+18, 1e+19, 1e+20, 1e+21], "seebeck_coefficient_microvolt_per_K": {"300 K": [-534, -339, -171, -58], "600 K": [-651, -453, -262, -86], "900 K": [-576, -493, -298, -101]}, "seebeck_coefficient_with_scattering_by_density_of_states_microvolt_per_K": {"300 K": [-446, -252, -82, -33], "600 K": [-561, -364, -177, -49], "900 K": [-528, -426, -234, -66]}, "seebeck_coefficient_by_axis_microvolt_per_K": {"a": {"300 K": [-517, -322, -155, -46], "600 K": [-632, -434, -244, -68], "900 K": [-464, -474, -281, -86]}, "c": {"300 K": [-546, -351, -181, -63], "600 K": [-661, -464, -271, -94], "900 K": [-635, -502, -305, -108]}}, "conductivity_over_relaxation_time_1e18_per_ohm_m_s": {"300 K": [0.021, 0.2, 1.8, 12], "600 K": [0.015, 0.15, 1.4, 10], "900 K": [0.014, 0.11, 1.1, 8.3]}, "conductivity_over_relaxation_time_by_axis_1e18_per_ohm_m_s": {"a": {"300 K": [0.013, 0.12, 1.0, 5.9], "600 K": [0.0078, 0.077, 0.72, 4.6], "900 K": [0.0075, 0.055, 0.52, 3.6]}, "c": {"300 K": [0.037, 0.36, 3.4, 25], "600 K": [0.029, 0.28, 2.7, 21], "900 K": [0.028, 0.23, 2.2, 18]}}, "undoped_seebeck_coefficient_microvolt_per_K": {"600 K": -329, "900 K": -289}, "undoped_seebeck_coefficient_with_scattering_by_density_of_states_microvolt_per_K": {"600 K": -298, "900 K": -301}, "undoped_seebeck_coefficient_by_axis_microvolt_per_K": {"a": {"600 K": 46, "900 K": -9}, "c": {"600 K": -669, "900 K": -500}}, "undoped_conductivity_over_relaxation_time_1e18_per_ohm_m_s": {"600 K": 0.00014, "900 K": 0.0077}, "undoped_conductivity_over_relaxation_time_by_axis_1e18_per_ohm_m_s": {"a": {"600 K": 9.6e-05, "900 K": 0.005}, "c": {"600 K": 0.00021, "900 K": 0.013}}, "undoped_carriers_of_each_sign_per_cm3": {"600 K": 6000000000000000.0, "900 K": 4.8e+17}, "fermi_level_above_the_conduction_band_bottom_eV": {"300 K": [-0.09, -0.03, 0.04, 0.17], "600 K": [-0.26, -0.14, -0.02, 0.15], "900 K": [-0.44, -0.28, -0.09, 0.13]}, "conductivity_mass_in_electron_masses": {"300 K": [1.4, 1.4, 1.5, 2.3], "600 K": [1.9, 1.9, 2.0, 2.8], "900 K": [2.5, 2.5, 2.6, 3.4]}, "seebeck_mass_in_electron_masses": {"300 K": [1.4, 1.4, 1.6, 1.9], "600 K": [1.7, 1.7, 1.7, 1.5], "900 K": [1.6, 1.6, 1.5, 1.2]}, "highest_power_factor_over_relaxation_time_1e10_W_per_m_K2_s": {"300 K": 6.6, "600 K": 12, "900 K": 13}, "doping_at_that_power_factor_per_cm3": {"300 K": 4e+20, "600 K": 3e+20, "900 K": 4e+20}, "seebeck_coefficient_at_that_power_factor_microvolt_per_K": {"300 K": -107, "600 K": -168, "900 K": -188}, "gap_of_these_bands_eV": 1.08}, "ground_state": {"method": "r²SCAN+rVV10", "program": "dft", "energy_above_hull_meV_per_atom": 0, "magnetic_order": "none"}, "notes_on_the_results": {"notes": ["The bands are r²SCAN's, corrected by a fit to HSE06's own levels at 36 k-points. Near the edges the fit misses a point that is left out of it by about 2 meV, on average.", "The bands have a gap of 1.08 eV, against a gap of 0.57 eV in r²SCAN with spin–orbit coupling.", "Within 0.3 eV of their bottom, the conduction bands have minima at Γ (one valley).", "The undoped crystal's own electrons and holes change the coefficient by 10 μV/K or more up to 10¹⁸ per cm³ at 900 K, and the second set's often at heavier doping and lower temperature too. Those values hang on the gap, and on giving electrons and holes the same relaxation time.", "The undoped values hang on the gap, and the coefficient above all on the assumption that electrons and holes have the same relaxation time. At 600 K they hold only for a perfect crystal, since a real one's defects can outnumber so few carriers. At 600 K the coefficient can be tens of μV/K off, since the sums count no state over 18 kT from the Fermi level. At 300 K the gap is too wide for the sums to give them.", "The remaining notes are on the crystal's structure and ground state.", "At its size, the gap in r²SCAN+rVV10 is typically 20 to 40% too narrow, by our tests, and can be under half the real one."]}, "run_times": {"this_property": ["r²SCAN single point, 2 runs (11 atoms): 13 s (36 k-points) and 23 s (150 k-points) on 4 vCPUs (AMD EPYC).", "r²SCAN single point with band energies (11 atoms, 80 k-points, bands at 51 k-points): 15 s on 16 vCPUs (AMD EPYC).", "r²SCAN single point with band energies (11 atoms, 80 k-points, bands at 10 k-points): 17 s on 4 vCPUs (AMD EPYC).", "r²SCAN+SOC single point with band energies, 4 runs (11 atoms, 80 k-points): from 21 s (bands at 6 k-points) to 64 s (bands at 24 k-points) on 16 vCPUs, summing to 2.5 min.", "Gaussian-process model of a hybrid's correction to the bands, 3 runs: 1 to 2 s each on 4 vCPUs (AMD EPYC), summing to 4 s.", "HSE06+SOC single point with band energies, 4 runs (11 atoms, 18 k-points, light settings): from 3.6 min (bands at 6 k-points) to 4.8 min (bands at 9 k-points) on 32 vCPUs (Intel Xeon), summing to 17 min.", "BoltzTraP2, band interpolation and Boltzmann transport (11 atoms, 16 bands, 43 irreducible k-points): 5 s on 4 vCPUs (AMD EPYC).", "BoltzTraP2, band interpolation and search for valleys (11 atoms, 16 bands, 43 irreducible k-points): 2 s on 4 vCPUs (AMD EPYC).", "Together these used 9.8 vCPU-hours."]}}